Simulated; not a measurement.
{"property": "adsorption energy", "adsorbate": "SiH2I2", "adsorbate_name": "diiodosilane", "adsorbate_formula": "H2I2Si", "surface": "bare W(110)", "series": ["Adsorption of the disubstituted silanes, SiH2X2, on bare W(110), changing the group X", "Adsorption of SiH2I2 on the close-packed faces of bare metals, changing the metal", "Adsorption of SiH2I2 on the metals, nitrides and oxides that meet in selective deposition, changing the surface"], "definition": "The energy of the slab with one adsorbate, less those of the relaxed clean slab and the free adsorbate, so that a negative one means binding. It has no zero-point, thermal or spin–orbit term.", "method": "Plane-wave PAW DFT, with a dipole correction and Gaussian smearing of 0.2 eV, extrapolated to none. r²SCAN+rVV10 relaxed the slabs at a cutoff of 570 eV with a Γ-centred 3×3 mesh. rev-vdW-DF2 and vdW-DF2 each relaxed the lowest structure and its references again, with no search of its own (so a looser form may be lower in it) and with the slab scaled to its own lattice, at 510 eV (570 for vdW-DF2). The free adsorbate is in a box, at Γ with 0.01 eV of smearing. The DFT code's cutoffs are the middle of a smooth edge, and its single points have its search for lower electronic states. The slab's runs have no spin.", "slab": "The slab was cut from the bulk crystal, with 4 atomic layers. The lowest 2 are held at the bulk's places. Its cell has 64 W, and one adsorbate on one side, which is 0.88 per nm².", "search": "The learned potential PET-MAD with D3 and another learned potential proposed poses from 208 starts and 48 further moves. DFT took a few steps in 15 trials, and went on to relax 3. The search was for the whole molecule, and didn't look for its reactions, whose products may lie much lower. Starts were put in contact, so a barrier may lie between the gas and a structure here.", "known_errors": "Against 16 measured energies of NH₃ and small organic molecules on Cu, Ag, Au and Pt, r²SCAN+rVV10 failed our check. It missed them by 0.22 eV on average (31% of their mean), always binding too strongly, and changes between like cases by 0.22 eV (42%). The other methods' errors in the energies were 11% in rev-vdW-DF2, 34% in vdW-DF2 and 55% in RPBE (4 cases). None of those adsorbates had Si. Against the RPA on its own structures, on Cu, Ru, Mo and TiN, r²SCAN+rVV10 bound molecules more strongly by 0.42 eV on average (44%, in 38 cases), and atoms and radicals by 0.45 eV (12%, in 17). rev-vdW-DF2 did so by 21% and 13%. In 70 random cases, two searches that were at least as thorough as this one differed by over 0.05 eV in five (by up to 1.2 eV, or about 50%), and in a sixth only one of them found a minimum with the molecule whole. So a lower structure is missed in a few per cent or more. In 25 cases, 1.3 to 2 times the area moved the energy by 0.02 eV on average (1%), and 0.19 at most. On ten metallic faces two more held layers moved CO's and O's energies by 0.06 eV on average (2%), and by 0.13 at most.", "adsorption_energy_eV": {"r²SCAN+rVV10": -3.78, "rev-vdW-DF2": null, "vdW-DF2": -1.91}, "why_null": {"rev-vdW-DF2": "It didn't keep this form in that functional. It is split into Si (bonded to the surface's W), 2 × H (bonded to the surface's W) and 2 × I (bonded to the surface's W). Within the adsorbate 2 Si–H and 2 I–Si bonds opened."}, "agreement": "The 2 functionals agree on the sign. They span 1.87 eV, or 49% of r²SCAN+rVV10's value.", "lower_product_from_another_start": {"about": "So in r²SCAN+rVV10 the whole adsorbate is at best metastable. The barrier to this wasn't calculated and may be high, and other products may lie lower.", "binding": "It is split into SiH2 (bonded to the surface's W) and 2 × I (bonded to the surface's W). Within the adsorbate 2 I–Si bonds opened.", "energy_from_the_same_zero_eV": {"r²SCAN+rVV10": -6.22, "rev-vdW-DF2": -5.56, "vdW-DF2": -3.81}}, "log10_of_the_desorption_rate_per_s": {"about": "Only an estimate, which takes the binding energy for the barrier. Its prefactor of 1e16 per second is assumed, and could be off by two or three powers of ten. Each 0.1 eV of error in the energy is about another, and r²SCAN+rVV10 mostly binds too strongly, so the true rate is probably higher, and may lie outside the range. A reaction may come first.", "150 °C": {"r²SCAN+rVV10": -29, "range_over_the_functionals": [-29, -7]}, "300 °C": {"r²SCAN+rVV10": -17, "range_over_the_functionals": [-17, -1]}}, "in_r²SCAN+rVV10": {"geometry": {"about": "A bond here is a distance within 0.4 Å of the sum of two covalent radii, or 0.3 Å with H.", "binding": "Its Si is bonded to 4 W of the surface; 2 of its H are each bonded to 1 W of the surface; 2 of its I are each bonded to 1 W of the surface.", "bonds_to_the_surface": {"adsorbate Si (which had bonds to 2 H and 2 I) to surface W": {"ang": [2.47, 2.47, 2.87, 2.88], "bond_index_ICOBI": [0.43, 0.43, 0.19, 0.19]}, "adsorbate H (which had bonds to 1 Si) to surface W": {"ang": [1.85, 1.85], "bond_index_ICOBI": [0.29, 0.29]}, "adsorbate I (which had bonds to 1 Si) to surface W": {"ang": [2.98, 2.98], "bond_index_ICOBI": [0.32, 0.32]}}, "height_of_its_lowest_Si_over_the_outermost_W_ang": 1.84, "its_most_changed_bonds_free_and_adsorbed_ang": {"Si–H": [[1.475, 1.694], [1.475, 1.694]], "I–Si": [[2.435, 2.62], [2.435, 2.62]]}, "largest_move_in_the_slab_but_for_H_ang": {"W": 0.09}, "shortest_distance_to_its_periodic_images_ang": 7.65}, "parts_of_the_energy_eV": {"straining_the_slab": 0.2, "straining_the_adsorbate": 2.5, "joining_the_two_in_those_shapes": -6.48}, "rVV10's_term_within_the_whole_eV": -0.67, "bader_charges_e": {"net_on_the_adsorbate's_atoms": -0.83, "at_its_closest_bonds_before_and_after": {"adsorbate H (which had bonds to 1 Si)": [-0.67, -0.56], "adsorbate I (which had bonds to 1 Si)": [-0.59, -0.42], "adsorbate Si (which had bonds to 2 H and 2 I)": [2.51, 1.13], "surface W": [-0.06, 0.14]}}, "dipole_of_the_free_adsorbate_debye": 0.78, "work_function_clean_and_covered_eV": [4.99, 4.61], "d_band_centre_of_the_clean_site_from_the_fermi_level_eV": {"W": 0.0}, "vibrations": {"about": "Harmonic and unscaled. The slab is fixed but for atoms bonded to the adsorbate (unless 6.5 or more times as heavy as their partner), so some modes are partly the slab's. The zero-point change is with all of it fixed. The adsorbed list has only modes with over 12% of their kinetic energy on the adsorbate. Modes against the surface are rough, and those under 100 cm⁻¹ aren't listed.", "free_per_cm": [2261, 2242, 929, 792, 664, 497, 395, 326], "adsorbed_per_cm": [1529, 1527, 1062, 1027, 550, 534, 356, 268, 249, 142, 109], "change_of_zero_point_energy_on_adsorption_eV": -0.05}, "structure": {"about": "In Å, from the slab's nearest atom, with z along the outward normal.", "cell_ang": [[10.951, 0.0, 0.0], [-3.65, 10.325, 0.0], [0.0, 0.0, 28.0]], "adsorbate": ["Si -0.94 -1.33 1.85", "H -1.92 -2.72 1.85", "H 0.03 0.05 1.85", "I 0.95 -2.67 3.06", "I -2.84 0.01 3.06"], "nearest_atoms_of_the_slab": ["W 0.00 0.00 0.00", "W -1.89 -2.67 0.00", "W -2.80 -0.02 0.08", "W 0.91 -2.65 0.08", "W -0.95 2.56 -0.01", "W -4.62 -2.63 -0.01", "W -0.94 -5.23 -0.01", "W 2.73 -0.04 -0.01", "W 1.80 2.55 -0.02", "W -3.69 -5.21 -0.02"]}}, "as_the_other_functionals_relaxed_it": {"vdW-DF2": {"lattice_longer_by_percent": 2.7, "bond_from_its_Si_to_W_ang": 2.54}}, "orbital_levels_from_the_vacuum_eV": {"about": "An empty level within 1.2 eV of the vacuum is left out.", "r²SCAN+rVV10": {"free_adsorbate": {"highest_filled": -6.93, "lowest_empty": -2.03}}}, "runs_below": "They are those on the slab with its adsorbate, and any that ran out of memory. The references' had like inputs, and are left out with their warnings. The first steps were stopped after six on purpose, which the DFT code can call a failure.", "run_times": ["relaxations with a learned potential, and not DFT (69 atoms): 30 s on one shared H100.", "search for poses with the learned potential PET-MAD-S 1.6.0 and D3 (69 atoms): 880 s on 16 vCPUs (AMD EPYC).", "r²SCAN+rVV10 first steps from several poses in the DFT code, 5 runs (69 atoms): 756 to 2,318 s each on 8 vCPUs (AMD EPYC).", "r²SCAN+rVV10 relaxation, 2 runs (69 atoms): 703 to 1,300 s each on 8 vCPUs (AMD EPYC).", "r²SCAN+rVV10 forces at displaced structures, for vibrations, in the DFT code (69 atoms): 5,299 s on 8 vCPUs (AMD EPYC).", "run in the DFT code that needed more memory, 2 runs: 329 to 345 s each on 8 vCPUs (AMD EPYC).", "r²SCAN+rVV10 single point (69 atoms): 366 s on 16 vCPUs (AMD EPYC).", "r²SCAN+rVV10 single point (69 atoms): 312 s on 8 vCPUs (AMD EPYC).", "rev-vdW-DF2 relaxation, 2 runs (69 atoms): 232 to 435 s each on 8 vCPUs (AMD EPYC).", "rev-vdW-DF2 single point, 2 runs (69 atoms): 84 to 85 s each on 8 vCPUs (AMD EPYC).", "vdW-DF2 relaxation, 2 runs (69 atoms): 280 to 550 s each on 8 vCPUs (AMD EPYC).", "vdW-DF2 single point, 2 runs (69 atoms): 54 to 73 s each on 16 vCPUs (AMD EPYC)."]}